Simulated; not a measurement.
{"formula": "K5Np3O12", "space_group": "P-62m", "property": "electric field gradients and quadrupole couplings", "method": {"name": "r²SCAN+U (U = 1 eV on Np)", "program": "dft", "known_error": "In our tests on 74 crystals, none a known magnet or with a U, 83 quadrupole couplings lay typically 10% from the measured ones, but small ones can be far off, and in four salts with nearly degenerate d orbitals Fe's Mössbauer splittings were mostly 1.6 to 3 times too large."}, "notes": ["The gradients are for atoms at rest. Vzz is the tensor's principal value of largest size. A coupling is the size of eQVzz/h, for the isotope's tabulated quadrupole moment Q (Stone, IAEA, INDC(NDS)-0833, 2021). A site's number counts its element's sites in the structure's order.", "Spin–orbit coupling is left out, which can move the gradients at and beside Np. In our tests it moved some heavy elements' by next to nothing, and Bi's in Bi₂Se₃ by over half.", "The gradients are those of the magnetic state, whose order, uneven filling of the orbitals or slight distortion can give a site a gradient or an asymmetry that the structure's symmetry forbids. Where it makes a site's atoms differ, the largest is given. An NQR line leaves out the hyperfine field of that order, which would split it.", "The remaining notes are on the crystal's structure and ground state.", "The ground state's moments on neptunium are the spins alone, without the orbital moments that spin–orbit coupling brings. The real moments on neptunium, and their order, may be quite different, or they may vanish.", "r²SCAN+U can choose the wrong magnetic order, or give one to a crystal that really has none."], "caution": "Some of these results are doubtful; see the notes after them.", "values": {"sites": {"K1": {"Vzz_1e21_V_per_m2": 0.57, "asymmetry": 0.0, "Vzz_axis": "along c", "isotope": "39K", "quadrupole_coupling_size_MHz": 0.836, "highest_NQR_line_MHz": 0.418}, "K2": {"Vzz_1e21_V_per_m2": 3.5, "asymmetry": 0.32, "Vzz_axis": "along c", "isotope": "39K", "quadrupole_coupling_size_MHz": 5.11, "highest_NQR_line_MHz": 2.6}, "Np": {"Vzz_1e21_V_per_m2": null}, "O1": {"Vzz_1e21_V_per_m2": -3.74, "asymmetry": 0.36, "isotope": "17O", "quadrupole_coupling_size_MHz": 2.32, "highest_NQR_line_MHz": 0.678}, "O2": {"Vzz_1e21_V_per_m2": -4.5, "asymmetry": 0.31, "isotope": "17O", "quadrupole_coupling_size_MHz": 2.78, "highest_NQR_line_MHz": 0.82}, "O3": {"Vzz_1e21_V_per_m2": 4.19, "asymmetry": 0.46, "isotope": "17O", "quadrupole_coupling_size_MHz": 2.59, "highest_NQR_line_MHz": 0.748}}}, "structure": {"cell": {"a": 10.66, "c": 3.491}, "sites": [["K", "2c", "1/3", "2/3", 0], ["K", "3f", 0.2855, 0, 0], ["Np", "3g", 0.6605, 0, 0.5], ["O", "3f", 0.5392, 0, 0], ["O", "3f", 0.7809, 0, 0], ["O", "6k", 0.2019, 0.7661, 0.5]], "relaxed_in": "r²SCAN+U (U = 1 eV on Np)", "starting_structure": "a calculated one from the Alexandria database"}, "ground_state": {"method": "r²SCAN+U", "program": "dft", "energy_above_hull_meV_per_atom": 52, "magnetic_order": "antiferromagnetic", "kind_of_order_is_decided_in_this_method": false}, "notes_on_the_results": {"notes": ["In 10²¹ V/m², Vzz comes out as −109 (asymmetry 0.31) at Np. That isn't given as a value, since the f shell may be partly filled, and this calculation can't be relied on for which of its orbitals are filled.", "At O1, O2 and O3, a coarser mesh of k-points may change the gradient by up to a quarter, or by 0.04 × 10²¹ V/m² where it is small.", "The remaining notes are on the crystal's structure and ground state.", "The magnetic order is undecided, since the lowest states are too close to rank with confidence.", "The electrons with a U may settle in several states, and this is the lowest that a search found in this cell.", "The crystal comes out as a metal with its U, which suits insulators: a U favours moments, and an order of charges or orbitals that would open a gap can be missed."]}, "run_times": {"this_property": ["r²SCAN+U single point with electric field gradients, 2 runs (40 atoms, spin-polarised): 2.4 min (96 k-points) and 3.9 min (200 k-points) on 16 vCPUs (Intel Xeon)."]}}